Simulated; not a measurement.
{"formula": "Cu2CdSiTe2Se2", "space_group": "Fmm2", "property": "point defect", "of": {"defect": "interstitial H"}, "method": {"name": "HSE06 supercell at one k-point, with the atoms held where r²SCAN+rVV10 left them after a search in PBEsol, and corrected for its size", "program": "VASP 6.6.1, with our DFT code for the band gap and the permittivities, and pydefect 0.10.1 for the correction", "known_error": "Hydrogen's levels were 0.09 eV from measured ones on average in eight semiconductors."}, "notes": ["Charges from +1 to −1 were calculated, in a supercell of 48 atoms whose images lie 11.0 Å apart. There, at one mean-value k-point, away from Γ, VASP relaxed twelve defect structures with PBEsol, and then, with r²SCAN+rVV10, the best at each charge that the defect held. A relaxation stops, often at its first step in the second functional, once it is predicted to gain under 4 meV more in the first or 8 meV in the second, and that gain is counted. One that runs out of steps may have up to 50 meV left. The size correction (after Kumagai and Oba) uses a static permittivity of 11.5 to 12.5 by axis.", "Only its likeliest places were calculated, so a lower one may have been missed. Only the nearest neighbours are listed, so longer bonds may be left out.", "The remaining notes are on the crystal's structure and ground state.", "r²SCAN+rVV10 puts Cu's and Ag's filled d levels too high, so such a compound's gap is typically 0.6 to 1.1 eV too narrow, and can close."], "structure": {"cell": {"a": 8.347, "b": 8.419, "c": 11.27}, "sites": [["Cu", "8b", 0.25, 0.25, 0], ["Cd", "4a", 0, 0, 0.2271], ["Si", "4a", 0, 0, 0.7296], ["Te", "8c", 0, 0.2308, 0.8715], ["Se", "8d", 0.2215, 0, 0.6047]], "relaxed_in": "r²SCAN+rVV10", "starting_structure": "a calculated one from the Open Quantum Materials Database"}, "values": {"host_band_gap_eV": 1.18, "stable_charges": [1, -1], "transition_levels": [{"charges": "+1/-1", "above_valence_band_eV": 0.56, "below_conduction_band_eV": 0.62}]}, "ground_state": {"method": "r²SCAN+rVV10", "program": "our DFT code", "energy_above_hull_meV_per_atom": 32, "magnetic_order": "none"}, "notes_on_the_results": {"notes": ["VASP then ran HSE06 on two of the defect's structures and on the perfect cell, with the atoms held. Those are the states that were stable in r²SCAN or might become so, and the hybrid hasn't tested any other charge. The valence-band top is the perfect cell's highest level, moved by r²SCAN's step from its k-point to the true top, and the gap of 1.2 eV is HSE06's by our DFT code. These values leave out spin–orbit coupling, which narrows the ground state's gap by 0.09 eV.", "As the Fermi level rises through the gap, the defect's charge goes from +1 to −1. (+1/−1) lies 0.56 eV above the valence-band top and 0.62 eV below the conduction-band bottom. It takes more than one electron at once (negative U), and there the charge 0 lies 0.52 eV higher by a hydrogen-like estimate.", "Counting from the valence-band top, the study from r²SCAN+rVV10's energies, in the same gap, has (+1/−1) at 0.51 eV.", "At a charge of +1, it has 1 Se at 1.55 Å and 1 Cu at 1.86 Å. At a charge of −1, it has 1 Si at 1.49 Å."]}, "run_times": {"this_property": ["Our DFT code, r²SCAN single point, 2 runs (8 atoms): 12 s (4×4×4 k-mesh) and 23 s (200 k-points) on 4 vCPUs (AMD EPYC).", "Our DFT code, r²SCAN single point with band energies, 4 runs (8 atoms): from 16 s (5×5×5 k-mesh, bands at 4 k-points) to 46 s (128 k-points, bands at 110 k-points) on 4 vCPUs (AMD EPYC), summing to 99 s.", "Our DFT code, HSE06 single point with band energies (8 atoms, 75 k-points, bands at 1 k-point): 63 s on 16 vCPUs (AMD EPYC).", "Our DFT code, r²SCAN DFPT Γ-point phonons, permittivity and Born charges with their ground state (8 atoms, 200 k-points, further k-points of its own for the field's response): 97 s on 16 vCPUs (AMD EPYC).", "pydefect, finite-size charge corrections, 14 runs: 1 to 2 s each on 4 vCPUs (AMD EPYC), summing to 27 s.", "Its runs, timed or not, include those on the perfect crystal, and the semilocal search for the defect's structures."]}}